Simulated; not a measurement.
{"property": "migration barrier of a dopant or an impurity", "host": "ZnO", "host_structure": "wurtzite", "guest": "N", "defect": "interstitial N", "charge": 1, "unpaired_electrons": 2, "choice_of_charge": "A rough first look in r²SCAN tried the charges +3, +1, −1 and −3. This one was taken as the lowest of those over part of the gap. It needn't be the stable one at a given Fermi level.", "definition": "The highest point of the lowest path that was found on which the guest can travel without end in at least one direction, counted from the defect's lowest form (a form is a relaxed local minimum), at a fixed charge and spin. As for diffusion in equilibrium, the path needn't pass through that form, though a guest that starts there has to get out of it first. The guest may take a host atom's site while that atom stays beside it (within 3.3 Å for the lowest form, unless the path has a lower one, and about 4.7 Å on the way, or 0.3 Å more in the larger cell). It leaves out the energy to form the defect, and any trapping at others.", "method": "Plane-wave PAW DFT in our DFT code, on the host's r²SCAN lattice, with the supercell fixed and all atoms free. Forms were relaxed from many starts and joined by climbing-image elastic bands, in r²SCAN at 420 eV, in 96 sites with one mean-value k-point. The search then went on from its low forms and hops in 300 sites with one mean-value k-point. In all it took 99 relaxations and 61 bands in r²SCAN. r²SCAN's barrier is from single points on the deciding structures, at 520 eV with 2×2×2 k-points. HSE06's adds to each of those the change from r²SCAN to HSE06 in the 96-site cell, where both relaxed the forms and the bands. HSE06 had no search of its own. The number of unpaired electrons was held, and a path on which it changes could be lower. A charged cell has a uniform background, and no correction, which would nearly cancel in a barrier. There is no zero-point, thermal, spin–orbit or added dispersion term.", "known_errors": "Against measured barriers of interstitials, r²SCAN missed 13 in covalent semiconductors, mostly silicon, by 0.11 eV on average (at worst 0.75 too low); 5 of H, Li and He in TiO₂, SnO₂ and In₂O₃ by 0.42 eV on average (at worst 1.15 too low); and 10 loosely measured ones, most in nitrides, by 0.43 eV on average (at worst 1.15 too low). HSE06 did about as well. None was of a halogen or in HfO₂, ZrO₂ or Al₂O₃, and a measured barrier can include trapping or be along a harder direction. The search can miss a lower form or path. A second one, with other random starts and twice the effort, moved 3 of 97 barriers by over 0.1 eV. VASP, on the same structures, came within 0.02 eV of 18 r²SCAN barriers of closed-shell defects in hosts with a gap, on average, and 0.11 at worst.", "migration_barrier_eV": {"r2SCAN": 2.77, "HSE06": 3.17}, "r2SCAN_barrier_is_for_travel": "in all three dimensions, to within about 0.05 eV", "directions": {"about": "These are r²SCAN's as relaxed, and those by extent count from form A. Directions and planes are in the conventional cell, and stand for their equivalents, which together may span more dimensions than one path does. All but the lowest had a lighter search, and so are upper bounds.", "r2SCAN_barriers_by_extent_of_travel_eV": {"within the (0 0 1) plane": 2.77, "in all three dimensions": 2.8}}, "path": {"about": "Structures and energies here are r²SCAN's as relaxed, before the final single points, and energies count from form A. A letter stands for all of a form's copies by symmetry, and a hop may be taken either way. Up to five of the lowest forms are listed, with those on the path. Other atoms than those named may lie well off their sites.", "forms": {"A": {"r2SCAN_energy_eV": 0.0, "is": "N 0.6 Å from a site of O, with a displaced O atom 1.3 Å from it. Nearest to the guest are 1 O at 1.26 Å and 2 Zn at 2.05 Å."}, "B": {"r2SCAN_energy_eV": 0.01, "is": "N 0.6 Å from a site of O, with a displaced O atom 1.3 Å from it. Nearest to the guest are 1 O at 1.26 Å and 2 Zn at 2.05 to 2.06 Å."}}, "hops": [{"hop": 1, "between": ["B", "A"], "largest_moves": "O by 1.0 Å and N by 0.8 Å", "r2SCAN_energies_along_it_eV": [0.01, 0.06, 0.19, 0.28, 0.09, 0.0]}, {"hop": 2, "between": ["B", "B"], "largest_moves": "N by 2.4 Å", "r2SCAN_energies_along_it_eV": [0.01, 0.29, 1.06, 2.77, 1.06, 0.29, 0.01], "is_the_highest": true, "its_moments_or_occupations_change_on_the_way": true}], "a_sequence_of_hops_that_repeats": [1, 2, 1], "at_the_highest_saddle": "Nearest to the guest are 2 O at 1.80 Å and 1 Zn at 1.99 Å."}, "r2SCAN_as_relaxed_by_sites_in_the_supercell_eV": {"96": 2.75, "300": 2.77, "96, for the larger cell's form and saddle": 2.75}, "structures": {"about": "The cells are the host's r²SCAN ones. The atoms are those within 4.5 Å of the guest, in Å from it, as r²SCAN relaxed them. The saddle needn't lie beside the lowest form.", "space_group": "P6_3mc (186)", "conventional_cell_ang": [[3.235, 0.0, 0.0], [-1.618, 2.802, 0.0], [0.0, 0.0, 5.211]], "supercell_ang": [[0.0, 0.0, -15.634], [8.088, -14.008, 0.0], [-8.088, -14.008, 0.0]], "lowest_form": ["N 0.00 0.00 0.00", "O 0.89 0.51 -0.73", "Zn 0.36 -1.97 0.46", "Zn -1.52 1.30 0.46", "Zn 2.41 1.39 0.41", "Zn 0.47 0.27 -2.80", "O -1.25 1.19 2.37", "O 0.41 -1.68 2.37", "Zn 0.40 0.23 2.90", "O -1.26 -2.64 -0.32", "O -2.92 0.22 -0.32", "O 2.03 1.17 2.29", "O 2.02 -2.57 -0.31", "O -1.21 3.04 -0.31", "Zn -2.85 -1.65 0.32", "O 0.41 -1.65 -2.95", "O -1.22 1.18 -2.95", "Zn -1.21 -2.57 -2.30", "Zn -2.83 0.24 -2.30", "O 3.74 0.24 -0.34", "O 2.08 3.12 -0.34", "O 2.13 1.23 -3.04", "O -2.82 -1.63 2.29", "Zn 2.03 -2.56 -2.30", "Zn -1.20 3.04 -2.30", "Zn 3.65 -1.63 0.32", "Zn 0.42 3.97 0.32", "Zn -1.25 -2.59 2.98", "Zn -2.87 0.22 2.98", "Zn 3.68 0.25 -2.32", "Zn 2.06 3.07 -2.32", "O -2.82 -1.63 -2.92", "Zn 2.06 -2.59 2.97", "Zn -1.21 3.08 2.97"], "highest_saddle": ["N 0.00 0.00 0.00", "O 1.73 0.34 0.37", "O -1.73 0.34 0.37", "Zn 0.00 1.57 1.21", "Zn 1.62 0.39 -1.71", "Zn -1.62 0.39 -1.71", "Zn 1.62 -1.60 1.04", "Zn -1.62 -1.60 1.04", "O 0.00 -2.54 0.42", "O 0.00 1.37 -2.27", "Zn 0.00 -2.43 -1.58", "O 1.61 -1.49 -2.22", "O -1.61 -1.49 -2.22", "O 0.00 3.25 0.37", "O 0.00 1.33 3.08", "Zn 0.00 3.22 -1.62", "O 1.61 -1.49 3.00", "O -1.61 -1.49 3.00", "Zn -3.33 1.37 1.06", "Zn 3.34 1.37 1.06", "Zn 1.64 0.36 3.66", "Zn -1.64 0.36 3.66", "O 3.24 -2.44 0.38", "O -3.24 -2.44 0.38", "O 3.24 1.33 -2.22", "O -3.24 1.33 -2.22", "Zn 3.24 -2.43 -1.60", "Zn -3.24 -2.43 -1.60", "Zn 0.00 -2.45 3.64", "Zn 0.00 1.34 -4.26"]}, "warnings_in_any_run_including_those_set_aside": {"cutoff_below_recommended": "The cutoff of 420 eV is below the recommended 500 eV.", "neb_electronic_states": "The barrier may be based on energies from two different electronic states.", "lost_moment": "An atom or the cell lost its initial magnetic moment."}, "run_times": ["a first look at one charge, with several r²SCAN relaxations side by side, in our DFT code (97 atoms): 571 s on 16 vCPUs (AMD EPYC).", "a stretch of the search, which is many r²SCAN relaxations and elastic bands, in our DFT code, 3 runs (97 atoms): 2,270 to 6,279 s each on 16 vCPUs (AMD EPYC).", "r²SCAN single point, in our DFT code, 4 runs (97 atoms): 12 to 28 s each on 16 vCPUs (AMD EPYC).", "a stretch of the search, which is many r²SCAN relaxations and elastic bands, in our DFT code, 2 runs (301 atoms): 2,442 to 6,780 s each on 32 vCPUs (AMD EPYC).", "r²SCAN single point, at the higher cutoff and on the finer mesh, in our DFT code, 4 runs (301 atoms): 924 to 1,097 s each on 16 vCPUs (AMD EPYC).", "relaxations in r²SCAN and then in HSE06, in our DFT code, 2 runs (97 atoms): 196 to 207 s each on 16 vCPUs (AMD EPYC).", "elastic bands in r²SCAN and then in HSE06, with their ends' relaxations, in our DFT code, 2 runs (97 atoms): 1,120 to 1,455 s each on 16 vCPUs (AMD EPYC).", "HSE06 single point, in our DFT code (97 atoms): 117 s on 16 vCPUs (AMD EPYC)."]}